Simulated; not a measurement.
{"formula": "MgH2", "space_group": "P4_2/mnm", "property": "relaxed structure and ground state", "method": {"name": "BLYP", "program": "dft", "in_general": "The crystal is relaxed with density functional theory in a plane-wave PAW code, using BLYP, a GGA functional, with spin. DFT starts from a learned potential's guess (PET-MAD or PET-OMat) where that lies near the starting structure, and from the starting structure too where the guess goes far. A few collinear magnetic orders are tried wherever a moment survives, and the relaxation keeps the starting symmetry unless such an order lowers it. All this is at 0 K, for perfectly ordered crystals, without zero-point energy, spin–orbit coupling, a Hubbard U or long-range dispersion forces."}, "values": {"volume_Å3_per_atom": 10.36, "density_g_per_cm3": 1.41, "formation_energy_eV_per_atom": -0.282, "band_gap_eV": 4.1, "least_direct_gap_eV": 4.81, "magnetic_order": "none"}, "structure": {"cell": {"a": 4.552, "c": 3.002}, "sites": [["Mg", "2a", 0, 0, 0], ["H", "4f", 0.3046, 0.3046, 0]], "relaxed_in": "BLYP", "starting_structure": "a measured one from the Crystallography Open Database", "before_relaxation": {"space_group": "P4_2/mnm", "cell": {"a": 4.517, "c": 3.021}, "sites": [["Mg", "2a", 0, 0, 0], ["H", "4f", 0.306, 0.306, 0]]}}, "measured": ["Measured at an unlisted temperature: a = 4.517 Å and c = 3.021 Å (Ellinger et al., Journal of the American Chemical Society 77, 2647, 1955; COD 4124639). The relaxed volume is 0.9% larger. In the measured cell, the relaxed fractional coordinates put every atom within 0.01 Å of its measured place."], "notes_on_the_results": {"notes": ["Relaxed MgH₂: space group P4_2/mnm, 6 atoms in the primitive cell, 10.36 Å³ per atom, 1.41 g/cm³", "Neighbours: Mg has 6 H at 1.96 Å [MgH₆ octahedron, angles 80 to 100°]. H has 3 Mg at 1.96 Å. The shortest Mg–Mg distance is 3.00 Å.", "Formation energy: −0.282 eV per atom, from hcp Mg (space group P6_3/mmc) and H₂ molecules.", "Magnetism: no moments survive from a start with parallel spins.", "Band gap (BLYP): 4.10 eV, indirect, from a point near k = (0.18, 0.14, 0.13) to a point near k = (0.4, 0.4, 0.5). The least direct gap is 4.81 eV, at a point near k = (0.36, 0.36, 0.5). Here k is in the reciprocal axes of the conventional cell."]}, "run_times": {"this_calculation": ["BLYP single point, 2 runs (6 atoms): 1 s (588 k-points) and 4 s (144 k-points, spin-polarised) on 4 vCPUs.", "BLYP relaxation (6 atoms, 144 k-points, 6 steps): 7 s on 4 vCPUs (Intel Xeon).", "BLYP single point with band energies, 3 runs (6 atoms, 144 k-points): from 1 s (bands at 23 k-points) to 2 s (bands at 108 k-points) on 4 vCPUs (AMD EPYC), summing to 4 s.", "Together these used 64 vCPU-seconds."]}}